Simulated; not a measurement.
{"series": "Guests put into the same voids of amorphous MoN, in which only the guest changes", "guest": "Pd", "host": "amorphous MoN", "what": "One extra Pd atom, put in turn into each cell's roomiest void and the roomiest that lies 4.5 Å or more from that, and the lowest way that was found out of the place in which it comes to rest. That can be the site of a host atom, which it has pushed away. These are single hops, often uphill or with neighbours moving too, and not a path across the film.", "method": "Plane-wave PAW DFT in our DFT code, in neutral cells at the host's own lattice, with a Gaussian smearing of 0.1 eV and no vibrational terms. r²SCAN relaxed the atoms to about 0.025 eV/Å, and ran climbing-image elastic bands to 0.06, at the one k-point (¼, ¼, ¼) and without the program's default test that a top has only one unstable direction. Its energies are single points with a search for lower electronic states, on a shifted 2×2×2 mesh, with a smooth cutoff centred on 510 eV, and are extrapolated to no smearing. PBEsol and RPBE have the same structures, scaled to the host's volume in that functional, with no relaxation or search of their own, so a very low barrier can come out negative. They start from r²SCAN's state, or for a foreign guest from V to Ni afresh, with a moment on it.", "search": "The learned potential PET-MAD-S 1.6 let the guest fall, up to six times, to any lower state that it found within 2 Å or behind a barrier under 0.3 eV. It then pulled it in up to 16 directions until it rested in a well 2 Å or more away, and relaxed up to six of those paths. r²SCAN ran up to four of the lowest. From r²SCAN's start, another learned potential then made bands to up to 32 points around the guest, and r²SCAN ran up to three of the lowest. Where r²SCAN met a lower start, both searches proposed again from there, for up to six rounds in all. r²SCAN's lowest band from the last start that moves the guest 1.8 Å or more is given, with any that ends in a well preferred. In 2 of the voids a like guest's result pointed to a much lower path or site, so its path, or its whole structure with this guest in its place, was tried too, with more rounds from any lower start. ", "definitions": "The solution energy is the cell's with the guest, less the host's and that of an atom of the guest's element. Where the host relaxed to a lower state once the guest was taken out, that state is the reference (host_settled_by_eV). The barrier is the path's top over its start, and the top over the element is the sum of those two. Any settling of the glass along the path counts in its top and end. Where the guest's resting place includes the chief moves of a still lower state, which the same cell reached once a guest was taken out in another run, that one is the reference (host_settled_in_another_run_by_eV). An element's reference is its crystal, relaxed in each functional: face-centred cubic Pd (μB an atom: 0.4 in r²SCAN, 0.2 in PBEsol, 0.4 in RPBE, though the real metal is no magnet). A rate is (kT/h) exp(−barrier/kT), with that prefactor assumed, for a guest that is already at the start. It ignores the hop back, and so is no rate of diffusion. Neighbours lie within 0.45 Å of the sum of the two covalent radii. Charges and volumes are Bader's, and are null where the program warned of unstable basins at or beside the guest, and for Be, whose charges proved erratic. Moments are Hirshfeld's, and in a host that is otherwise no magnet a small one on the cell alone may be an artefact. atoms_near lists those within 3.6 Å of the guest, by their x, y and z from it in Å. band is at the one k-point, and gives each image's distance of the guest from its start in Å, and its energy in eV. Of the other bands, an unfinished one was usually stopped as too high, so its top is no saddle, and one to no well ends under 0.05 eV below its top. band's_warnings are the program's own codes. estimated_change_at_a_relaxed_volume_eV comes from the pressures and the bulk modulus, and isn't included in any value.", "lab_check": "This missed its check. It rests on three loose measurements of Cu's activation energy, with a mark of 25% on average. The last probably includes the energy of solution, and our mean top over the element is 58% under it. We found no value that we could use for amorphous Ta–N, Ta–Si–N, Ti–Si–N, W–N or a carbide. In 32 scored cases in metallic glasses the same barrier was on average 53% off, and too low in all. So these single hops' barriers and rates shouldn't be taken for those of long-range diffusion. No solution energy was checked.", "known_errors": "Sites differ, so in nitrides and carbides a case's mean solution energy has a standard error of about 0.24 eV (34% of its typical size), and its mean barrier one of 0.23 eV (18%). In other hosts those are 0.16 eV (26%) and 0.18 eV (16%). A missed path leaves a barrier too high, and a missed site leaves a solution energy too high and usually its barrier too low. A settling of the glass that no run exposed counts as binding, and leaves a solution energy too low. The later rounds of the search lowered the first round's top by over 0.1 eV in 161 of 791 voids. In 5% of hops the motion across the top is chiefly the host's, so the barrier of the guest's own step may differ. In 15 cases, a search twice as hard from another seed moved 90 solution energies by a mean of 0.24 eV (31% of their mean size): 22 down and 14 up by over 0.1 eV, and at worst by 2.0. It moved 88 barriers by a mean of 0.29 eV (22% of their mean size): 22 down and 24 up by over 0.1 eV, and at worst by 2.5. It moved those 15 cases' mean barriers by a mean of 0.16 eV (12% of their mean size). Going from the one k-point to the mesh moved 1309 barriers of voids and vacancies by a mean of 0.05 eV (5% of their mean size), and a 3×3×3 mesh then moved 16 voids' barriers by a mean of 0.02 eV (1% of their mean size). VASP's r²SCAN, on the same structures, differed from 23 barriers by a mean of 0.005 eV (0.5% of their mean size). The test of a top's order left 13 voids' barriers unchanged, 12 of them in metallic glasses. Three more, in trial cells of nitrides, gave no comparison, as the repeat found a lower start. No larger cell was tried.", "the_host": {"cells": "3 periodic cells with no surface, chosen from four or five for a low energy and no strong Bragg peak, though so small a cell can be partly ordered or demixed. Learned potentials quenched them from the melt (NEP89, under 1 GPa, at about 400 K/ps; PET-MAD-S 1.6 at about 200 K/ps), with springs to keep hot anions from pairing. The learned PET-MAD-S 1.6 annealed each briefly and kept whichever of 430 or more local disturbances, swaps of unlike atoms among them, lowered it, and r²SCAN relaxed it to about zero stress. Such a glass can still settle further, and a deposited film can be more porous, less pure or crystalline.", "atoms_in_a_cell": {"Mo": 56, "N": 56}, "in_r²SCAN_without_spin": {"density_g_cm3": 7.95, "one_cell's_rough_bulk_modulus_GPa": 240, "states_at_the_Fermi_level_per_eV_and_atom": 0.39, "mean_Bader_charges_e": {"Mo": 1.4, "N": -1.4}}}, "over_the_voids": {"solution_energy_eV": {"count": 6, "r²SCAN's_range": [0.23], "r²SCAN's_standard_error": 0.2, "methods'_agreement_beyond_0.05_eV": {"on_each_member's_sign": {"agree": 5, "disagree": 1}, "on_each_pair's_order": {"agree": 14, "disagree": 0, "too_close_to_tell": 1}}}, "barrier_eV": {"count": 6, "r²SCAN's_range": [0.4], "r²SCAN's_standard_error": 0.27, "methods'_agreement_beyond_0.05_eV": {"on_each_member's_sign": {"agree": 6, "disagree": 0}, "on_each_pair's_order": {"agree": 13, "disagree": 0, "too_close_to_tell": 2}}}, "top_over_the_element_eV": {"count": 6, "r²SCAN's_range": [1.14], "r²SCAN's_standard_error": 0.36, "methods'_agreement_beyond_0.05_eV": {"on_each_member's_sign": {"agree": 6, "disagree": 0}, "on_each_pair's_order": {"agree": 13, "disagree": 2}}}}, "voids": [{"cell": 1, "solution_energy_eV": {"r²SCAN": 0.23, "PBEsol": -0.23, "RPBE": 0.52}, "barrier_eV": {"r²SCAN": 1.99, "PBEsol": 1.78, "RPBE": 1.93}, "top_over_the_element_eV": {"PBEsol": 1.55, "RPBE": 2.45}, "end_over_start_eV": {"PBEsol": 1.41, "RPBE": 1.58}, "log10_of_the_hop's_rate_per_s": {"100 °C": {"r²SCAN": -14.0, "PBEsol": -11.1, "RPBE": -13.1, "spread": 2.9}, "400 °C": {"r²SCAN": -1.8, "PBEsol": -0.2, "RPBE": -1.3, "spread": 1.6}}, "in_r²SCAN": {"start's_distance_from_the_void_Å": 1.4, "at_the_start": {"neighbours": {"Mo": {"count": 7, "shortest_Å": 2.53, "mean_Å": 2.81}}, "charge_e": -0.51, "volume_Å³": 18.3, "moment_μB": 0.0, "atoms_near": "Mo 1.45 -2.07 0.19; Mo -2.15 -1.38 -0.73; Mo 1.63 2.03 0.54; N -1.40 -0.03 2.40; N 1.42 0.99 2.24; N -2.83 0.48 -0.27; Mo -0.43 1.18 -2.62; Mo 0.29 -1.52 -2.46; Mo -0.80 -1.93 2.15; Mo 2.12 0.58 -2.04; N -1.53 -0.54 -2.56; N 2.20 -1.37 -1.63; N -0.07 2.86 1.32; N 1.22 2.44 -1.75; N -1.66 2.37 -1.47; N 3.26 1.00 -0.18; Mo -0.19 3.36 -0.61; Mo 2.15 -0.85 2.60; N 0.18 -3.34 1.05; Mo -3.18 -0.18 1.52"}, "host_atoms_displaced_over_1_Å_at_the_start": {"N": 3}, "rise_in_the_cell's_pressure_on_insertion_GPa": -0.59, "estimated_change_at_a_relaxed_volume_eV": {"solution_energy": 0.0, "barrier": -0.01}, "at_the_top": {"neighbours": {"Mo": {"count": 5, "shortest_Å": 2.42, "mean_Å": 2.62}, "N": {"count": 1, "shortest_Å": 2.06, "mean_Å": 2.06}}, "charge_e": -0.44, "volume_Å³": 19.8, "moment_μB": 0.0}, "moving_most_across_the_top": "the guest", "at_the_end": {"neighbours": {"Mo": {"count": 7, "shortest_Å": 2.49, "mean_Å": 2.76}, "N": {"count": 2, "shortest_Å": 2.07, "mean_Å": 2.1}}, "charge_e": -0.33, "volume_Å³": 17.7, "moment_μB": 0.0, "cell's_moment_μB": 0.4}, "jump_Å": 2.75, "neighbours_left_behind": 3, "other_atoms_that_moved_over_1_Å": ["N 1.4", "Mo 1.2"], "band": [[0.0, 0.0], [0.2, 0.16], [0.4, 0.43], [0.7, 0.58], [0.7, 0.78], [0.6, 0.83], [0.9, 1.0], [1.4, 1.65], [2.1, 1.97], [2.7, 1.61], [2.8, 1.5]], "other_bands'_tops_eV": ["2.10", "2.32 (unfinished)", "2.51 (unfinished)", "2.55 (unfinished)", "3.35 (unfinished)"], "proposed_paths_that_gave_no_band": 1, "moved_with_spin": false, "rise_in_the_cell's_pressure_from_start_to_top_GPa": 1.38}}, {"cell": 1, "solution_energy_eV": {"r²SCAN": 0.73, "PBEsol": 0.43, "RPBE": 0.87}, "barrier_eV": {"r²SCAN": 0.4, "PBEsol": 0.44, "RPBE": 0.36}, "top_over_the_element_eV": {"r²SCAN": 1.14, "PBEsol": 0.88, "RPBE": 1.24}, "end_over_start_eV": {"r²SCAN": -0.32, "PBEsol": -0.28, "RPBE": -0.32}, "log10_of_the_hop's_rate_per_s": {"100 °C": {"r²SCAN": 7.4, "PBEsol": 6.9, "RPBE": 8.0, "spread": 1.1}, "400 °C": {"r²SCAN": 10.1, "PBEsol": 9.8, "RPBE": 10.4, "spread": 0.6}}, "in_r²SCAN": {"start's_distance_from_the_void_Å": 1.9, "at_the_start": {"neighbours": {"Mo": {"count": 6, "shortest_Å": 2.64, "mean_Å": 2.82}, "N": {"count": 3, "shortest_Å": 2.04, "mean_Å": 2.18}}, "charge_e": 0.14, "volume_Å³": 16.1, "moment_μB": 0.0}, "host_atoms_displaced_over_1_Å_at_the_start": {}, "rise_in_the_cell's_pressure_on_insertion_GPa": 1.3, "estimated_change_at_a_relaxed_volume_eV": {"solution_energy": -0.03, "barrier": -0.01}, "at_the_top": {"neighbours": {"Mo": {"count": 6, "shortest_Å": 2.5, "mean_Å": 2.77}, "N": {"count": 2, "shortest_Å": 2.04, "mean_Å": 2.26}}, "charge_e": -0.03, "volume_Å³": 16.9, "moment_μB": 0.0}, "moving_most_across_the_top": "the guest", "at_the_end": {"neighbours": {"Mo": {"count": 7, "shortest_Å": 2.66, "mean_Å": 2.87}, "N": {"count": 2, "shortest_Å": 2.02, "mean_Å": 2.03}}, "charge_e": -0.02, "volume_Å³": 18.0, "moment_μB": 0.0}, "jump_Å": 2.74, "neighbours_left_behind": 6, "other_atoms_that_moved_over_1_Å": [], "band": [[0.0, 0.0], [0.5, 0.17], [1.1, 0.35], [1.4, 0.3], [1.5, 0.28], [1.9, 0.12], [2.4, -0.2], [2.7, -0.34]], "other_bands'_tops_eV": ["0.35", "0.83 (unfinished)", "0.83 (unfinished)", "2.94 (unfinished)"], "moved_with_spin": false, "rise_in_the_cell's_pressure_from_start_to_top_GPa": 0.15}}, {"cell": 2, "solution_energy_eV": {"PBEsol": 0.29, "RPBE": 0.74}, "barrier_eV": {"PBEsol": 1.21}, "top_over_the_element_eV": {"PBEsol": 1.49}, "end_over_start_eV": {"PBEsol": 0.11, "RPBE": 0.08}, "log10_of_the_hop's_rate_per_s": {"100 °C": {"r²SCAN": -1.5, "PBEsol": -3.4, "RPBE": 2.1, "spread": 5.5}, "400 °C": {"r²SCAN": 5.2, "PBEsol": 4.1, "RPBE": 7.1, "spread": 3.0}}, "host_settled_by_eV": {"r²SCAN": 0.27}, "in_r²SCAN": {"start's_distance_from_the_void_Å": 0.7, "at_the_start": {"neighbours": {"Mo": {"count": 7, "shortest_Å": 2.6, "mean_Å": 2.81}, "N": {"count": 3, "shortest_Å": 2.23, "mean_Å": 2.33}}, "charge_e": -0.13, "volume_Å³": 15.9, "moment_μB": 0.0}, "host_atoms_displaced_over_1_Å_at_the_start": {"N": 1}, "rise_in_the_cell's_pressure_on_insertion_GPa": 1.02, "estimated_change_at_a_relaxed_volume_eV": {"solution_energy": -0.02, "barrier": -0.21}, "at_the_top": {"neighbours": {"Mo": {"count": 6, "shortest_Å": 2.51, "mean_Å": 2.86}}, "charge_e": -0.43, "volume_Å³": 19.8, "moment_μB": 0.0}, "moving_most_across_the_top": "the guest", "at_the_end": {"neighbours": {"Mo": {"count": 7, "shortest_Å": 2.5, "mean_Å": 2.77}, "N": {"count": 1, "shortest_Å": 2.19, "mean_Å": 2.19}}, "charge_e": -0.56, "volume_Å³": 18.9, "moment_μB": 0.0}, "jump_Å": 2.21, "neighbours_left_behind": 6, "other_atoms_that_moved_over_1_Å": ["N 1.7"], "band": [[0.0, 0.0], [0.1, 0.52], [0.2, 0.17], [0.3, 0.3], [0.7, 0.88], [1.4, 0.99], [2.0, 0.78], [2.1, 0.59], [2.1, 0.47], [2.1, 0.5], [2.2, 0.15]], "other_bands'_tops_eV": ["1.35", "1.51", "3.14 (unfinished)", "2.10 (unfinished)"], "proposed_paths_that_gave_no_band": 1, "moved_with_spin": false, "rise_in_the_cell's_pressure_from_start_to_top_GPa": 2.54}}, {"cell": 2, "solution_energy_eV": {"r²SCAN": 0.53, "PBEsol": 0.29, "RPBE": 0.81}, "barrier_eV": {"r²SCAN": 1.42, "PBEsol": 1.59, "RPBE": 1.18}, "top_over_the_element_eV": {"r²SCAN": 1.95, "PBEsol": 1.87, "RPBE": 1.99}, "end_over_start_eV": {"r²SCAN": -0.08, "PBEsol": -0.31}, "log10_of_the_hop's_rate_per_s": {"100 °C": {"r²SCAN": -6.2, "PBEsol": -8.5, "RPBE": -3.1, "spread": 5.4}, "400 °C": {"r²SCAN": 2.5, "PBEsol": 1.3, "RPBE": 4.3, "spread": 3.0}}, "host_settled_in_another_run_by_eV": {"r²SCAN": 0.24}, "in_r²SCAN": {"start's_distance_from_the_void_Å": 1.3, "at_the_start": {"neighbours": {"Mo": {"count": 6, "shortest_Å": 2.42, "mean_Å": 2.76}, "N": {"count": 2, "shortest_Å": 2.21, "mean_Å": 2.27}}, "charge_e": -0.31, "volume_Å³": 17.8, "moment_μB": 0.0, "cell's_moment_μB": 0.8, "atoms_near": "N -1.70 1.42 -0.01; N 1.01 2.07 -0.42; Mo 1.18 -2.07 0.44; Mo -2.21 0.21 1.48; Mo 0.92 1.79 1.82; Mo -2.03 -0.05 -1.93; Mo 1.13 -1.51 -2.12; N 2.69 -0.94 -0.42; Mo -0.75 2.86 -0.96; N -0.82 1.42 -2.69; N -0.84 1.31 2.81; N 1.47 -1.38 2.52; N -0.04 -3.17 -0.67; N 2.77 0.94 1.52; N 1.47 0.25 -3.03; N -3.34 -0.45 -0.26; N -2.29 -1.82 1.69"}, "host_atoms_displaced_over_1_Å_at_the_start": {"Mo": 1, "N": 1}, "rise_in_the_cell's_pressure_on_insertion_GPa": 1.85, "estimated_change_at_a_relaxed_volume_eV": {"solution_energy": -0.03, "barrier": -0.12}, "at_the_top": {"neighbours": {"Mo": {"count": 8, "shortest_Å": 2.4, "mean_Å": 2.9}, "N": {"count": 3, "shortest_Å": 2.05, "mean_Å": 2.16}}, "charge_e": 0.05, "volume_Å³": 15.8, "moment_μB": 0.0, "cell's_moment_μB": 0.4}, "moving_most_across_the_top": "the guest", "at_the_end": {"neighbours": {"Mo": {"count": 7, "shortest_Å": 2.58, "mean_Å": 2.83}, "N": {"count": 3, "shortest_Å": 2.12, "mean_Å": 2.22}}, "charge_e": 0.01, "volume_Å³": 15.3, "moment_μB": 0.0}, "jump_Å": 5.05, "neighbours_left_behind": 7, "other_atoms_that_moved_over_1_Å": ["N 2.1", "N 1.3", "Mo 1.2"], "band": [[0.0, 0.0], [0.4, 0.59], [1.0, 0.53], [0.8, 0.67], [0.2, 0.55], [0.5, 0.39], [1.5, 0.94], [2.5], [3.5, 1.0], [4.9, -0.21], [5.0, -0.25]], "other_bands'_tops_eV": ["3.19 (unfinished)", "4.46 (unfinished)"], "moved_with_spin": false, "rise_in_the_cell's_pressure_from_start_to_top_GPa": 1.63}}, {"cell": 3, "barrier_eV": {"PBEsol": 2.17, "RPBE": 1.92}, "end_over_start_eV": {"PBEsol": -0.85, "RPBE": -0.56}, "log10_of_the_hop's_rate_per_s": {"100 °C": {"r²SCAN": -17.1, "PBEsol": -16.4, "RPBE": -13.0, "spread": 4.1}, "400 °C": {"r²SCAN": -3.5, "PBEsol": -3.1, "RPBE": -1.2, "spread": 2.3}}, "host_settled_in_another_run_by_eV": {"r²SCAN": 0.31}, "in_r²SCAN": {"start's_distance_from_the_void_Å": 0.8, "at_the_start": {"neighbours": {"Mo": {"count": 8, "shortest_Å": 2.63, "mean_Å": 2.98}, "N": {"count": 3, "shortest_Å": 2.11, "mean_Å": 2.18}}, "charge_e": 0.23, "volume_Å³": 15.4, "moment_μB": 0.0}, "host_atoms_displaced_over_1_Å_at_the_start": {"N": 1}, "rise_in_the_cell's_pressure_on_insertion_GPa": 1.32, "estimated_change_at_a_relaxed_volume_eV": {"solution_energy": -0.07, "barrier": -0.17}, "at_the_top": {"neighbours": {"Mo": {"count": 5, "shortest_Å": 2.42, "mean_Å": 2.7}, "N": {"count": 3, "shortest_Å": 2.05, "mean_Å": 2.23}}, "charge_e": 0.16, "volume_Å³": 16.1, "moment_μB": 0.0}, "moving_most_across_the_top": "the guest", "at_the_end": {"neighbours": {"Mo": {"count": 8, "shortest_Å": 2.62, "mean_Å": 2.86}, "N": {"count": 3, "shortest_Å": 2.06, "mean_Å": 2.24}}, "charge_e": 0.02, "volume_Å³": 14.9, "moment_μB": 0.0}, "jump_Å": 4.22, "neighbours_left_behind": 8, "other_atoms_that_moved_over_1_Å": [], "band": [[0.0, 0.0], [0.1, 0.22], [0.3, 0.59], [0.9, 1.2], [1.5, 1.74], [2.2, 2.2], [3.0, 1.24], [3.5, 0.35], [3.9, -0.04], [4.2, -0.22], [4.2, -0.31]], "other_bands'_tops_eV": ["2.42", "2.42", "2.61", "2.32 (to no well)"], "proposed_paths_that_gave_no_band": 1, "moved_with_spin": false, "rise_in_the_cell's_pressure_from_start_to_top_GPa": 1.7}}, {"cell": 3, "doubts": ["Some of these results are doubtful; see the notes after them."], "solution_energy_eV": {"r²SCAN": 1.24, "PBEsol": 0.9, "RPBE": 1.36}, "barrier_eV": {"r²SCAN": 1.03, "PBEsol": 1.16, "RPBE": 0.97}, "top_over_the_element_eV": {"r²SCAN": 2.28, "PBEsol": 2.06, "RPBE": 2.34}, "end_over_start_eV": {"r²SCAN": 0.11, "PBEsol": 0.24, "RPBE": -0.04}, "log10_of_the_hop's_rate_per_s": {"100 °C": {"r²SCAN": -1.1, "PBEsol": -2.8, "RPBE": -0.3, "spread": 2.5}, "400 °C": {"r²SCAN": 5.4, "PBEsol": 4.4, "RPBE": 5.9, "spread": 1.5}}, "host_settled_by_eV": {"r²SCAN": 0.31}, "in_r²SCAN": {"start's_distance_from_the_void_Å": 0.2, "at_the_start": {"neighbours": {"Mo": {"count": 9, "shortest_Å": 2.62, "mean_Å": 2.91}, "N": {"count": 3, "shortest_Å": 2.05, "mean_Å": 2.25}}, "charge_e": 0.04, "volume_Å³": 14.6, "moment_μB": 0.0}, "host_atoms_displaced_over_1_Å_at_the_start": {"N": 1}, "rise_in_the_cell's_pressure_on_insertion_GPa": 1.43, "estimated_change_at_a_relaxed_volume_eV": {"solution_energy": -0.08, "barrier": -0.06}, "at_the_top": {"neighbours": {"Mo": {"count": 10, "shortest_Å": 2.67, "mean_Å": 2.97}, "N": {"count": 3, "shortest_Å": 2.16, "mean_Å": 2.21}}, "charge_e": 0.02, "volume_Å³": 15.0, "moment_μB": 0.0}, "moving_most_across_the_top": "Mo, 2.8 Å from the guest", "at_the_end": {"neighbours": {"Mo": {"count": 6, "shortest_Å": 2.59, "mean_Å": 2.9}, "N": {"count": 3, "shortest_Å": 1.99, "mean_Å": 2.16}}, "charge_e": 0.19, "volume_Å³": 15.7, "moment_μB": 0.0}, "jump_Å": 2.41, "neighbours_left_behind": 8, "other_atoms_that_moved_over_1_Å": ["Mo 1.5", "N 1.4"], "band": [[0.0, 0.0], [0.1, 0.03], [0.4, 0.32], [0.5, 0.63], [0.6, 0.79], [0.6, 1.01], [0.6, 0.9], [0.9, 0.85], [1.3, 0.75], [1.9, 0.26], [2.4, 0.15]], "other_bands'_tops_eV": ["1.13", "1.25 (unfinished)", "1.25 (unfinished)", "1.74 (unfinished)", "1.95 (unfinished)", "2.33 (unfinished)"], "moved_with_spin": false, "rise_in_the_cell's_pressure_from_start_to_top_GPa": 0.72}, "notes_on_the_results": {"doubts": ["The host settled by 0.3 eV around this guest, so its cell is no longer quite the one that other guests met."]}}], "run_times": ["a search for paths on the learned potential PET-MAD-S 1.6 (113 atoms): 7,741 s on 16 vCPUs (AMD EPYC).", "r²SCAN relaxations and elastic bands in our DFT code, for a guest in a void, 23 runs (113 atoms): 19 to 137 s each on one H100.", "searches for saddles and their ends with a learned potential, and not DFT, 9 runs (113 atoms): 75 to 155 s each on one shared H100.", "a search for paths on the learned potential PET-MAD-S 1.6, 5 runs (113 atoms): 1,518 to 2,783 s each on 4 vCPUs (AMD EPYC, Intel Xeon).", "searches for lower electronic states, and single points in r²SCAN, PBEsol and RPBE, in our DFT code, 10 runs (112 to 113 atoms): 32 to 130 s each on one H100.", "r²SCAN relaxation of an element's crystal in our DFT code (1 atoms): 9 s on 8 vCPUs (AMD EPYC).", "PBEsol relaxation of an element's crystal in our DFT code (1 atoms): 9 s on 8 vCPUs (AMD EPYC).", "RPBE relaxation of an element's crystal in our DFT code (1 atoms): 8 s on 8 vCPUs (AMD EPYC).", "searches for lower electronic states, and single points in r²SCAN, PBEsol and RPBE, in our DFT code, 2 runs (112 atoms): 28 to 36 s each on one H200."]}